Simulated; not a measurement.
{"formula": "C2H7GdO8S", "space_group": "P-1", "property": "relaxed structure and formation energy", "method": {"name": "r²SCAN+rVV10", "program": "dft", "known_error": "On molecular and organic crystals with hydrogen in our tests, none with a Hubbard U, it put 14 formation energies 0.1 eV per atom below their measured enthalpies, and made volumes 5% too small, on average. Its competing phases and elements may have used any of our builds. Put on one zero, their energies agreed within 0.13 meV per atom in nine of ten, but about one magnetic run in fifty ended in another state."}, "notes": ["The hull is built from a list of measured and predicted phases of these elements, in the same method. Most of those were relaxed by a learned potential and then loosely by DFT, which in a few left the potential's cell as it was.", "The formation energy leaves out zero-point energy, which matters with so much hydrogen.", "The groups are judged by their atoms' distances, and leave out bonds to metals.", "A label such as H1 counts that element's sites, in the structure's order.", "The gap in r²SCAN+rVV10 is typically 20 to 30% too narrow, by our tests.", "r²SCAN+rVV10 can choose the wrong magnetic order, or give one to a crystal that really has none."], "caution": "Some of these results are doubtful; see the notes after them.", "values": {"formation_energy_eV_per_atom": -1.454, "energy_above_hull_meV_per_atom": 31, "cohesive_energy_eV_per_atom": 4.71, "band_gap_eV": 4.75, "gap_is_direct": false, "least_direct_gap_eV": 4.8, "density_g_per_cm3": 3.36, "volume_Å3_per_atom": 9.05, "magnetic_order": "ferromagnetic", "kind_of_order_is_decided_in_this_method": false, "net_moment_μB_per_formula_unit": 7.0, "covalent_groups_of_non_metals_per_formula_unit": {"H2O": 2, "C2H3O2": 1, "SO4": 1}, "dimensions_of_bonding": 2, "is_polar": false, "nearest_neighbours_Å": {"H–O": 0.98, "H–C": 1.08, "C–O": 1.26, "O–S": 1.47, "Gd–O": 2.36}, "neighbours": {"Gd": "9 O at 2.36 to 2.57 Å", "H1, H3 and H4": "1 O at 0.98 Å, facing 1 O at 1.78 to 1.94 Å (O–H···O 157 to 168°)", "H2": "1 O at 0.99 Å, facing 1 O at 1.72 Å (O–H···O 178°)", "H5, H6 and H7": "1 C at 1.08 to 1.09 Å", "C1": "2 O at 1.26 and 1.28 Å (118° apart) and 1 C at 1.48 Å", "C2": "3 H (1 at 1.08 and 2 at 1.09 Å) and 1 C at 1.48 Å", "O1 and O6": "2 H at 0.98 to 0.99 Å (107 to 110° apart) and 1 Gd at 2.39 to 2.48 Å", "O2, O5 and O8": "1 S at 1.47 to 1.49 Å and 1 Gd at 2.36 to 2.42 Å", "O3 and O4": "1 C at 1.26 to 1.28 Å and 2 Gd at 2.36 to 2.57 Å", "O7": "1 S at 1.48 Å", "S": "4 O (1 at 1.47, 2 at 1.48 and 1 at 1.49 Å)"}, "lowest_mixture_of_other_formulas": [{"formula": "H2O", "space_group": "R-3", "share_of_atoms": 0.553, "formation_energy_eV_per_atom": -1.067, "structure_is_from": "the Materials Project"}, {"formula": "Gd2(CO3)3", "space_group": "I2_13", "share_of_atoms": 0.368, "formation_energy_eV_per_atom": -2.431, "structure_is_by_analogy": true}, {"formula": "S", "share_of_atoms": 0.053}, {"formula": "C", "share_of_atoms": 0.026}], "energy_above_that_mixture_meV_per_atom": 31}, "measured": ["Measured at an unlisted temperature: a = 6.728 Å, b = 6.875 Å, c = 8.664 Å, α = 109.68°, β = 90.76° and γ = 107.50° (Liu et al., Dalton Transactions, 2009; COD 7001185). The relaxed volume is 3.7% smaller. In the measured cell, the relaxed fractional coordinates put every atom but H within 0.14 Å of its measured place, and every H within 0.83 Å. A measured place of H is often rough, above all where it was found with X-rays, which hardly see H and put it too near the atom that it is bonded to.", "Measured: volume 9.39 Å³/atom (293 K, diffraction)."], "structure": {"cell": {"a": 6.693, "b": 6.812, "c": 8.557, "alpha": 111.68, "beta": 89.84, "gamma": 107.18}, "sites": [["Gd", "2i", 0.1185, 0.3524, 0.1323], ["H", "2i", 0.0724, 0.9794, 0.7109], ["H", "2i", 0.1155, 0.2038, 0.4268], ["H", "2i", 0.1759, 0.6812, 0.5069], ["H", "2i", 0.4036, 0.6842, 0.4486], ["H", "2i", 0.485, 0.1864, 0.2804], ["H", "2i", 0.4139, 1.0285, 0.8381], ["H", "2i", 0.4531, 0.9486, 0.3354], ["C", "2i", 0.2614, 0.8852, 0.1147], ["C", "2i", 0.4574, 0.0085, 0.2336], ["O", "2i", 0.0032, 0.1811, 0.3411], ["O", "2i", 0.1624, 0.5278, 0.7368], ["O", "2i", 0.1722, 0.6804, 0.0809], ["O", "2i", 0.1811, 0.9801, 0.0401], ["O", "2i", 0.21, 0.2594, 0.8457], ["O", "2i", 0.2524, 0.6254, 0.4119], ["O", "2i", 0.3166, 0.2498, 0.5743], ["O", "2i", 0.4885, 0.4487, 0.1681], ["S", "2i", 0.3005, 0.3986, 0.7473]], "relaxed_in": "r²SCAN+rVV10", "before_relaxation": {"source": "a measured one from the Crystallography Open Database", "space_group": "P-1", "cell": {"a": 6.728, "b": 6.875, "c": 8.664, "alpha": 109.68, "beta": 90.76, "gamma": 107.5}, "sites": [["Gd", "2i", 0.1195, 0.3488, 0.1303], ["H", "2i", 0.0655, 0.9604, 0.717], ["H", "2i", 0.1164, 0.1789, 0.3894], ["H", "2i", 0.1535, 0.6269, 0.4635], ["H", "2i", 0.3341, 0.5681, 0.4567], ["H", "2i", 0.4206, 0.1171, 0.3266], ["H", "2i", 0.4363, 0.9326, 0.813], ["H", "2i", 0.4855, 0.9058, 0.2817], ["C", "2i", 0.2595, 0.8815, 0.1143], ["C", "2i", 0.4491, 0.0037, 0.2384], ["O", "2i", 0.0084, 0.1709, 0.3323], ["O", "2i", 0.1618, 0.5357, 0.7408], ["O", "2i", 0.1731, 0.6785, 0.0802], ["O", "2i", 0.1799, 0.976, 0.0387], ["O", "2i", 0.2131, 0.2731, 0.8542], ["O", "2i", 0.2548, 0.6121, 0.4092], ["O", "2i", 0.3082, 0.2615, 0.5859], ["O", "2i", 0.4887, 0.4438, 0.1707], ["S", "2i", 0.2986, 0.4077, 0.7526]]}}, "notes_on_the_results": {"notes": ["DFT reaches this structure both by itself and after a learned potential has taken the relaxation's first steps. No distortion of lower symmetry was looked for, except any that an order of spins or orbitals brings, so the crystal may be unstable against one.", "The lowest orders that were compared lie within 1 meV per magnetic atom of each other, so in this method the crystal would order only below about 10 K, if at all, unless other pairs of spins couple more strongly.", "Through its 9 O, Gd shares edges with 2 Gd, and corners with 3 S. Through its 4 O, S shares corners with 3 Gd. That count leaves out C.", "The strongest bonds, judged by their lengths, form layers, and the shortest contact between those is H–O at 1.72 Å. Between atoms other than H it is O–O at 2.71 Å.", "The formation energy is relative to ferromagnetic hcp Gd, H₂ molecules, graphite, O₂ molecules and orthorhombic S₈.", "The magnetic order is undecided, since the lowest states are too close to rank with confidence.", "The band gap runs from the top of the valence bands at a point near k = (0.28, 0.21, −0.62) in the majority spin to the bottom of the conduction bands at the zone-boundary point k = (0, 0.5, −0.5) in the other. The least direct gap within one spin lies at a point near k = (0.35, −0.57, 0.46). Here k is in the reciprocal axes of the conventional cell."]}, "run_times": {"relaxation_and_ground_state": ["The learned potential PET-OMat, first guess at the structure, which DFT may not use (38 atoms): 16 s on 4 vCPUs (Intel Xeon).", "r²SCAN+rVV10 single point, 22 runs (spin-polarised): from 11 s (38 atoms, 36 k-points, light settings) to 25 s (76 atoms, 20 k-points, light settings) on 16 vCPUs (AMD EPYC), summing to 6.5 min.", "r²SCAN+rVV10 relaxation, 4 runs (spin-polarised): from 29 s (38 atoms, 18 k-points, 10 steps) to 48 s (76 atoms, 60 k-points, 2 steps) on 16 vCPUs (AMD EPYC), summing to 2.6 min.", "r²SCAN+rVV10 single point with band energies, 3 runs (38 atoms, 120 k-points, spin-polarised): from 27 s (bands at 15 k-points) to 74 s (bands at 147 k-points) on 16 vCPUs (AMD EPYC), summing to 2.4 min.", "Together these used 3.1 vCPU-hours."]}}